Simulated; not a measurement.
{"formula": "C6H15AgF6N3P", "space_group": "P-1", "property": "band gap under pressure", "method": {"name": "r²SCAN+rVV10, from cells of slightly less and more volume with the shape and atoms relaxed, at 0 K", "program": "dft", "known_error": "In our tests of r²SCAN on nine mostly stiff crystals without moments, the gap's dE/d ln V was on average 1.0 eV from the measured one and its dE/dP 7 meV per GPa, though a soft crystal's error per GPa can be many times that."}, "notes": ["Its molecules, chains or layers are only weakly bound to one another, so the modulus, and any slope per GPa, is rough.", "The remaining notes are on the crystal's structure and ground state.", "r²SCAN+rVV10 puts Cu's and Ag's filled d levels too high, so such a compound's gap is typically 0.6 to 1.1 eV too narrow, and can close."], "caution": "Some of these results are doubtful; see the notes after them.", "values": {"gap_slope_with_pressure_meV_per_GPa": 35.2, "gap_slope_with_log_volume_eV": -0.65, "least_direct_gap_slope_with_log_volume_eV": -0.65, "hydrostatic_bulk_modulus_GPa": 18.4}, "structure": {"cell": {"a": 6.573, "b": 9.038, "c": 9.831, "alpha": 105.82, "beta": 100.1, "gamma": 97.55}, "sites": [["Ag", "2i", 0.1576, 0.2556, 0.3356], ["C", "2i", 0.2511, 0.5939, 0.6171], ["C", "2i", 0.3449, 0.7671, 0.6869], ["C", "2i", 0.3981, 0.4888, 0.657], ["C", "2i", 0.4155, 0.8051, 0.8504], ["C", "2i", 0.4474, 0.3031, 0.1012], ["C", "2i", 0.4548, 0.5249, 0.8215], ["P", "2i", 0.1744, 0.8166, 0.2223], ["N", "2i", 0.1848, 0.86, 0.6542], ["N", "2i", 0.2306, 0.2689, 0.1246], ["N", "2i", 0.2987, 0.3235, 0.5813], ["H", "2i", 0.1059, 0.5686, 0.6552], ["H", "2i", 0.1469, 0.3435, 0.0894], ["H", "2i", 0.1593, 0.1609, 0.0566], ["H", "2i", 0.1745, 0.8657, 0.5515], ["H", "2i", 0.2054, 0.5671, 0.4993], ["H", "2i", 0.1781, 0.2949, 0.6274], ["H", "2i", 0.2316, 0.9726, 0.7194], ["H", "2i", 0.2747, 0.7951, 0.8952], ["H", "2i", 0.3107, 0.4972, 0.8588], ["H", "2i", 0.4028, 0.2543, 0.6022], ["H", "2i", 0.4361, 0.282, -0.0153], ["H", "2i", 0.4384, 0.5494, 0.1479], ["H", "2i", 0.4821, 0.7963, 0.6423], ["H", "2i", 0.4577, 0.4892, 0.3816], ["H", "2i", 0.4987, 0.9267, 0.8959], ["F", "2i", 0.0779, 0.2112, 0.7902], ["F", "2i", 0.1428, 0.6708, 0.0775], ["F", "2i", 0.1508, 0.9345, 0.1253], ["F", "2i", 0.1958, 0.6983, 0.3199], ["F", "2i", 0.2054, 0.961, 0.3691], ["F", "2i", 0.4258, 0.8462, 0.2355]], "relaxed_in": "r²SCAN+rVV10", "starting_structure": "a measured one from the Crystallography Open Database"}, "ground_state": {"method": "r²SCAN+rVV10", "program": "dft", "energy_above_hull_meV_per_atom": 100, "band_gap_eV": 4.02, "magnetic_order": "none"}, "notes_on_the_results": {"notes": ["With 2% less and more volume (steps of 0.02 in ln V), and the shape and atoms relaxed, the pressure changes by +0.40 and −0.34 GPa, which is a bulk modulus of 18.4 GPa. Each 1% of volume changes a by 0.28%, b by 0.53% and c by 0.16%, and the angles too.", "The r²SCAN+rVV10 gap changes by +14 meV when squeezed and by −12 meV when stretched, so dE/d ln V is −0.65 eV and dE/dP is 35.2 meV per GPa.", "The gap stays direct, so the least direct gap has nearly the same slope.", "A slope of under 1 eV in the volume is within the method's error, so even its sign is unsure.", "The remaining notes are on the crystal's structure and ground state.", "Its volume ends 6% smaller than in the measured structure from which it began. The calculation leaves out thermal and zero-point expansion."]}, "run_times": {"this_property": ["r²SCAN+rVV10 relaxation in a fixed cell, 11 runs (64 atoms, 96 k-points): from 40 s (4 steps) to 2.0 min (7 steps) on 16 vCPUs (AMD EPYC), summing to 15 min.", "r²SCAN+rVV10 single point with band energies, 3 runs (64 atoms, 24 k-points, bands at 79 k-points): 26 to 33 s each on 16 vCPUs (AMD EPYC), summing to 87 s.", "Together these used 4.4 vCPU-hours."]}}